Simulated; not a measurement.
{"formula": "Tl3AsSe3", "space_group": "R3m", "property": "a U for most anions' p and metals' d shells, and the gap", "method": {"name": "ACBN0, starting from the crystal as relaxed in r²SCAN+rVV10", "program": "Octopus 16.4; Quantum ESPRESSO 7.5", "run_in": "PBEsol+U by ACBN0", "as_run": ["Octopus calculated a U, less its J, for each shell below, from its own orbitals and occupations by ACBN0, self-consistently in PBEsol, without spin or spin–orbit coupling and with no atom moved."], "by_quantity": ["band gap: PBEsol with ACBN0's U's"], "in_general": "ACBN0 gives most anions' p shells and most metals' filled or filling d shells a U, from their Hartree–Fock energy, self-consistently in PBEsol without spin–orbit coupling. Its orbitals aren't orthogonalised, which can change gaps by 1 eV. A magnet starts from its ground state's order, and its orbitals' states aren't searched. On 67 crystals, four magnetic, our tests missed measured gaps by 0.5 eV on average, and by up to 2.4. Octopus calculates the U's and the bands, and Quantum ESPRESSO checks the gap with the same U's. Our own scripts read the gaps from them."}, "notes": ["Octopus calculated a U, less its J, for each shell below, from its own orbitals and occupations by ACBN0, self-consistently in PBEsol, without spin or spin–orbit coupling and with no atom moved.", "The band edges were sought on the k-mesh, and at the ground state's own edges and nearest valleys."], "structure": {"cell": {"a": 9.901, "c": 7.114}, "sites": [["Tl", "9b", 0.1288, 0.8712, 0], ["As", "3a", 0, 0, 0.5906], ["Se", "9b", 0.1257, 0.8743, 0.4428]], "relaxed_in": "r²SCAN+rVV10", "starting_structure": "a calculated one from the Materials Project"}, "values": {"band_gap_by_ACBN0_in_eV": 0.68, "mean_U_of_the_most_electronegative_anion's_p_shell_by_ACBN0_in_eV": 2.3}, "notes_on_the_results": {"notes": ["Hubbard U: Tl 5d 13.88, As 4p 0.35 and Se 4p 2.28 eV. No other shell gets one. A state counts towards a U by its share on that shell, so the U is smaller, often by half, where the shell's band mixes with another.", "Band gap: those U's give 0.68 eV (Quantum ESPRESSO, which checks it, gives 0.69 eV). It is direct. In plain PBEsol, on the same structure, the gap is 0.47 eV."]}, "run_times": {"this_calculation": ["Octopus, PBEsol ACBN0 self-consistent DFT+U ground state with a second run without U (7 atoms, 4×4×4 k-mesh, 38×38×38 real-space grid): 17 min on 16 vCPUs (Intel Xeon)."]}}